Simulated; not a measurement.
{"formula": "Ca3Al2Sb4", "space_group": "C2/c", "property": "band gap", "method": {"name": "HSE06, without phonons or spin–orbit coupling, but for the values that name the coupling", "program": "dft", "known_error": "In our tests on 27 semiconductors to which it gave under 1 eV, HSE06 missed the measured gap by 0.2 eV on average."}, "notes": ["HSE06's band edges were sought on its k-mesh, at points where the ground state's bands lie at or near their edges, and where its own levels pointed to a narrower gap. So a place that symmetry doesn't fix is usually taken from those bands, and is only rough.", "The change that spin–orbit coupling makes to the gap is from HSE06 made self-consistent with it.", "In our tests on 16 gaps under 4 eV, HSE06 with the coupling was 0.2 eV narrower than measured on average, and it can be 1 eV narrower in an ionic crystal.", "Coordinates of k are in the reciprocal axes of the conventional cell."], "caution": "The crystal's structure or ground state is in some doubt; see the notes after the results.", "structure": {"cell": {"a": 13.874, "b": 10.863, "c": 7.015, "beta": 92.21}, "sites": [["Ca", "4e", 0, 0.1027, 0.25], ["Ca", "8f", 0.1226, 0.3751, 0.9868], ["Al", "8f", 0.2047, 0.124, 0.5876], ["Sb", "8f", 0.1086, 0.3315, 0.4805], ["Sb", "8f", 0.1517, 0.0915, 0.9411]], "relaxed_in": "r²SCAN+rVV10", "starting_structure": "a guess, made by putting other elements into another crystal's structure, and relaxing or resizing it with learned potentials"}, "values": {"band_gap_eV": 0.91, "gap_type": "indirect", "valence_top_at": "Γ", "conduction_bottom_at": "near k = (0.29, 0, −0.01)", "least_direct_gap_eV": 1.02, "least_direct_gap_at": "near k = (0.14, 0, −0.01)", "band_gap_with_spin_orbit_eV": 0.81, "least_direct_gap_with_spin_orbit_eV": 0.93}, "ground_state": {"method": "r²SCAN+rVV10", "program": "dft", "energy_above_hull_meV_per_atom": 18, "band_gap_eV": 0.72, "band_gap_with_spin_orbit_eV": 0.64, "magnetic_order": "none"}, "notes_on_the_results": {"notes": ["At their nearest, the two edges' k-points lie 0.13 Å⁻¹ apart.", "The remaining notes are on the crystal's structure and ground state.", "Another structure of this formula, one from Alexandria in space group Pnnm, lies 14 meV per atom below the crystal."]}, "run_times": {"this_property": ["HSE06 single point with band energies (18 atoms, 36 k-points, bands at 8 k-points): 33 s on 32 vCPUs (AMD EPYC).", "HSE06 single point with band energies (18 atoms, 8 k-points, bands at 2 k-points): 20 s on 16 vCPUs (AMD EPYC).", "HSE06+SOC single point with band energies (18 atoms, 8 k-points, bands at 2 k-points): 76 s on 32 vCPUs (AMD EPYC).", "Together these used 63 vCPU-minutes."]}}